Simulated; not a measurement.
{"formula": "La4Ni2Zn3", "space_group": "P2/m", "property": "surface energy and work function", "of": {"face": "(1 0 0)", "terminations": ["Zn, with La at 0.54 Å beneath it as cut", "La, with Zn at 1.68 Å beneath it as cut"]}, "method": {"name": "r²SCAN on a slab", "program": "dft", "known_error": "In our r²SCAN tests, work functions were 0.2 eV too low on average and up to 0.7 (37 faces of 16 crystals), and five elements' mean surface energies within 21% of measurement; compounds' are untested."}, "notes": ["The slab has no spin, so any moment that Ni would take up at the face is left out.", "The surface stress is rough: in our test on one face of a metal, it went from 0.8 to 1.9 N/m with the mesh and the thickness.", "The cut breaks 26.7 La–Zn (3.13 to 3.53 Å), 10.0 La–La (3.25 to 3.62 Å) and 3.3 Ni–Zn (2.88 Å) bonds per nm², for the two new faces together.", "The slab's two sides differ, so its energy and stress are their means, and any pair of numbers is in the order of the terminations.", "The slab is bare and stoichiometric. A learned potential (PET-OMat) chose its cut and starting positions, from which r²SCAN relaxed it, with its middle held. A reconstruction may have been missed, and no other thickness was tried."], "structure": {"cell": {"a": 7.291, "b": 3.791, "c": 7.914, "beta": 105.66}, "sites": [["La", "2m", 0.0777, 0, 0.7128], ["La", "2m", 0.3855, 0, 0.2013], ["Ni", "2n", 0.3431, 0.5, 0.8864], ["Zn", "1b", 0, 0.5, 0], ["Zn", "2n", 0.3163, 0.5, 0.5247]], "relaxed_in": "r²SCAN", "starting_structure": "a guess, made by putting other elements into another crystal's structure, and relaxing or resizing it with learned potentials", "slab": {"atoms": 18, "thickness_A": 14.0, "surface_cell": {"a": 3.79, "b": 7.91, "gamma": 90.0}}}, "values": {"mean_surface_energy_J_per_m2": 0.86, "work_function_eV": [2.94, 2.36], "mean_tensile_surface_stress_averaged_over_directions_N_per_m": 0.5, "outer_atoms_move_out_from_slab_middle_A": [{"Zn": -0.4}, {"La": -0.17}]}, "ground_state": {"method": "r²SCAN", "program": "dft", "energy_above_hull_meV_per_atom": 2, "magnetic_order": "none"}, "notes_on_the_results": {"notes": ["Another cut of this face gives 0.86 J/m²."]}, "run_times": {"this_property": ["The learned potential PET-OMat, first guess at the structure, which DFT may not use (9 atoms): 8 s on 4 vCPUs (AMD EPYC).", "The learned potential PET-OMat, screening and relaxations of candidate slabs, 3 runs (at most 112 atoms): from 53 s (1 face) to 4.3 min (15 faces) on 16 vCPUs, summing to 6.1 min.", "r²SCAN relaxation in a fixed cell, 7 runs (cell with vacuum): from 35 s (18 atoms, 50 k-points, 5 steps) to 4.0 min (36 atoms, 30 k-points, 5 steps) on 16 vCPUs, summing to 13 min.", "r²SCAN single point, 13 runs: from 26 s (9 atoms, 1,080 k-points) to 96 s (54 atoms, 45 k-points, cell with vacuum) on 16 vCPUs, summing to 12 min.", "Together these used 8.5 vCPU-hours.", "These runs were for 7 cuts of its faces together."]}}